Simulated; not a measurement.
{"film": "amorphous InGaZnO₄ of low density (5.24 g/cm³)", "defect": "none", "method": "Plane-wave PAW DFT in VASP 6.6.1, with the potentials In_d, Ga_d_GW, Zn, O and H, at 450 eV, in a periodic amorphous cell of about 72 metal atoms, made self-consistent at the one k-point (¼, ¼, ¼). Each run begins with a rough one in PBEsol, which in a charged cell gives a BRMIX warning, as it starts from neutral atoms. Every run is a single point at a structure that r²SCAN relaxed in our DFT code, in a cell that a learned potential had quenched. The O K edge is the absorption of X-rays by one O's 1s electron, in the dipole approximation, as the mean of three polarisations. The cell is made self-consistent, without spin, with a whole 1s electron or half of one taken from that O and from the cell, in the meta-GGA r²SCAN or LAK. With that density held, the empty levels are found at four special k-points. A line's energy is its level, plus the cost in total energy of the whole hole in the same functional, plus one constant for each method, which puts crystalline ZnO's highest peak at 537.6 eV, the median of seven published spectra, which span 1.1 eV. Lines are Gaussians, 1 eV wide at half height, and there are no vibrations or excitations of a second electron. Everything is for 528 to 548 eV. The edge is where the cross-section first reaches 0.25 Mb, the mean energy is weighted by it, and a peak is a maximum that stands out by 3% of the highest. An initial-state shift is the depth of r²SCAN's 1s level with no hole, less the mean in the perfect cell. The O were drawn at random. In, Ga and Zn count as bonded to O within 2.65, 2.35 and 2.5 Å, and to H within 2.45, 2.2 and 2.25, and H to O within 1.3.", "film's_making": "The film is modelled by 8 cubic, periodic and stoichiometric cells of 168 atoms, with no surface and no hydrogen of their own. A learned potential cooled each from a melt, at 10 K/ps from 1,900 to 700 K, in a swollen box that it then released, which left it less dense, with wider voids. r²SCAN relaxed the cells to zero pressure, though a cube keeps a shear stress of about 1 GPa, and aged them: it put a vacancy (neutral, and +2) or a proton at each O, or a hydride beside each metal atom, relaxed, undid that and relaxed again, and kept any form that was over 0.04 eV lower with no O–O or metal–metal bond. A wider search can still find lower ones. A sputtered or ALD film isn't made so, and its structure may differ.", "known_errors": "At three sites in r²SCAN with a whole hole, a 3×3×3 mesh in place of the four k-points changed the cross-section by 1% on average, and moved the edge and peaks by at most 0.1 eV, though a faint peak can come or go. No larger cell was tried, and no second code has repeated a spectrum.", "lab_check": "Six measured peaks of crystalline β-Ga₂O₃, In₂O₃ and Mg(OH)₂ were compared with our nearest ones. On the scale that we had fixed beforehand, from the highest peaks of ZnO and MgO, r²SCAN's with a whole hole were 1.0 eV off on average, or 30% of the peaks' spacing, which misses our bar of 15%. That matched different peaks of MgO, so after seeing the spectra we set the scale here on ZnO alone. On it the miss is 0.5 eV (15%) with a whole hole in either functional, which is no fresh test. Half a hole does as well on the oxides, but gives no separate first peak in the hydroxide. The heights weren't checked, and we found no measured spectrum of a film like these or of a defect.", "series": "O K edges: perfect cells of amorphous InGaZnO₄ of low density (5.24 g/cm³)", "cell": {"name": "cell 7", "atoms": "In24 Ga24 Zn24 O96", "side_Å": 13.43, "film's_density_g/cm³": 5.24}, "atoms": [{"O": "atom 98", "neighbours_(and_how_many_O_each_metal_has)": "Ga at 1.84 Å (4 O), Ga at 1.84 Å (4 O), Zn at 2.02 Å (4 O)", "initial-state_shift_in_r²SCAN_eV": 0.42, "cross-section_in_Mb_at_every_0.5_eV_from_528_eV": {"r²SCAN, whole hole": "0.00 0.00 0.00 0.00 0.00 0.00 0.00 0.03 0.09 0.22 0.39 0.58 0.82 1.08 1.35 1.38 1.24 1.08 0.98 0.87 0.77 0.70 0.56 0.44 0.38 0.38 0.38 0.39 0.40 0.41 0.35 0.30 0.31 0.34 0.34 0.31 0.32 0.36 0.35 0.32 0.29"}, "peaks_in_eV_(and_Mb)": {"r²SCAN, whole hole": "535.3 (1.40), 546.6 (0.36)", "r²SCAN, half a hole": "536.5 (1.40), 546.2 (0.41)", "LAK, whole hole": "535.0 (1.37), 546.4 (0.35)"}, "edge_eV": {"r²SCAN, whole hole": 532.59, "r²SCAN, half a hole": 532.84, "LAK, whole hole": 532.52}, "mean_energy_eV": {"r²SCAN, whole hole": 538.45, "r²SCAN, half a hole": 538.88, "LAK, whole hole": 538.38}}, {"O": "atom 145", "neighbours_(and_how_many_O_each_metal_has)": "Ga at 1.85 Å (4 O), Zn at 2.10 Å (4 O), In at 2.22 Å (5 O), In at 2.25 Å (5 O)", "initial-state_shift_in_r²SCAN_eV": 0.17, "cross-section_in_Mb_at_every_0.5_eV_from_528_eV": {"r²SCAN, whole hole": "0.00 0.00 0.00 0.00 0.00 0.01 0.03 0.10 0.21 0.40 0.81 1.32 1.45 1.14 0.69 0.48 0.48 0.60 0.68 0.68 0.62 0.62 0.66 0.68 0.61 0.55 0.56 0.60 0.57 0.48 0.41 0.36 0.32 0.30 0.30 0.30 0.32 0.35 0.37 0.39 0.38"}, "peaks_in_eV_(and_Mb)": {"r²SCAN, whole hole": "533.8 (1.47), 537.2 (0.69), 539.3 (0.68), 541.6 (0.60)", "r²SCAN, half a hole": "534.1 (1.48), 536.8 (0.79), 539.2 (0.82), 541.4 (0.79)", "LAK, whole hole": "533.7 (1.48), 537.1 (0.64), 539.2 (0.63), 541.5 (0.59)"}, "edge_eV": {"r²SCAN, whole hole": 532.15, "r²SCAN, half a hole": 532.16, "LAK, whole hole": 532.02}, "mean_energy_eV": {"r²SCAN, whole hole": 538.5, "r²SCAN, half a hole": 538.76, "LAK, whole hole": 538.46}}, {"O": "atom 87", "neighbours_(and_how_many_O_each_metal_has)": "Ga at 1.85 Å (4 O), Ga at 1.86 Å (4 O), In at 2.14 Å (5 O)", "initial-state_shift_in_r²SCAN_eV": 0.28, "cross-section_in_Mb_at_every_0.5_eV_from_528_eV": {"r²SCAN, whole hole": "0.00 0.00 0.00 0.00 0.00 0.00 0.01 0.04 0.14 0.35 0.56 0.70 0.82 0.93 0.94 0.95 0.97 1.01 0.93 0.76 0.72 0.73 0.74 0.66 0.55 0.53 0.57 0.53 0.44 0.38 0.39 0.36 0.33 0.32 0.31 0.32 0.34 0.34 0.32 0.30 0.31"}, "peaks_in_eV_(and_Mb)": {"r²SCAN, whole hole": "536.5 (1.01), 541.0 (0.57), 546.3 (0.34)", "r²SCAN, half a hole": "536.5 (1.15), 538.8 (0.99)", "LAK, whole hole": "536.1 (1.01), 538.8 (0.72), 541.0 (0.54)"}, "edge_eV": {"r²SCAN, whole hole": 532.28, "r²SCAN, half a hole": 532.19, "LAK, whole hole": 532.21}, "mean_energy_eV": {"r²SCAN, whole hole": 538.62, "r²SCAN, half a hole": 539.03, "LAK, whole hole": 538.6}}, {"O": "atom 130", "neighbours_(and_how_many_O_each_metal_has)": "Ga at 1.86 Å (4 O), Ga at 1.86 Å (4 O), Ga at 1.88 Å (4 O)", "initial-state_shift_in_r²SCAN_eV": 0.65, "cross-section_in_Mb_at_every_0.5_eV_from_528_eV": {"r²SCAN, whole hole": "0.00 0.00 0.00 0.00 0.00 0.00 0.00 0.01 0.03 0.08 0.20 0.40 0.57 0.68 0.90 1.19 1.33 1.18 1.04 1.07 1.05 0.90 0.76 0.70 0.65 0.61 0.58 0.53 0.47 0.47 0.46 0.39 0.36 0.37 0.38 0.36 0.33 0.30 0.29 0.30 0.29"}, "peaks_in_eV_(and_Mb)": {"r²SCAN, whole hole": "535.9 (1.33), 537.7 (1.08)", "r²SCAN, half a hole": "537.9 (1.34)", "LAK, whole hole": "535.8 (1.23)"}, "edge_eV": {"r²SCAN, whole hole": 533.14, "r²SCAN, half a hole": 533.13, "LAK, whole hole": 533.09}, "mean_energy_eV": {"r²SCAN, whole hole": 539.02, "r²SCAN, half a hole": 539.59, "LAK, whole hole": 539.01}}, {"O": "atom 164", "neighbours_(and_how_many_O_each_metal_has)": "Ga at 1.82 Å (4 O), Ga at 1.85 Å (4 O), Zn at 1.94 Å (4 O)", "initial-state_shift_in_r²SCAN_eV": 0.39, "cross-section_in_Mb_at_every_0.5_eV_from_528_eV": {"r²SCAN, whole hole": "0.00 0.00 0.00 0.00 0.00 0.00 0.00 0.02 0.06 0.15 0.34 0.56 0.75 0.94 1.10 1.09 1.06 1.02 0.85 0.84 0.96 0.98 0.84 0.70 0.60 0.52 0.48 0.48 0.46 0.42 0.37 0.33 0.34 0.33 0.30 0.29 0.28 0.26 0.25 0.26 0.30"}, "peaks_in_eV_(and_Mb)": {"r²SCAN, whole hole": "535.2 (1.11), 538.3 (1.00)", "r²SCAN, half a hole": "536.2 (1.19), 538.5 (1.24)", "LAK, whole hole": "535.9 (1.10), 538.1 (0.99)"}, "edge_eV": {"r²SCAN, whole hole": 532.79, "r²SCAN, half a hole": 532.98, "LAK, whole hole": 532.65}, "mean_energy_eV": {"r²SCAN, whole hole": 538.64, "r²SCAN, half a hole": 539.18, "LAK, whole hole": 538.59}}, {"O": "atom 150", "neighbours_(and_how_many_O_each_metal_has)": "Ga at 1.83 Å (4 O), Ga at 1.83 Å (4 O), In at 2.28 Å (6 O)", "initial-state_shift_in_r²SCAN_eV": 0.05, "cross-section_in_Mb_at_every_0.5_eV_from_528_eV": {"r²SCAN, whole hole": "0.00 0.00 0.00 0.00 0.00 0.00 0.02 0.08 0.19 0.45 0.78 0.90 0.86 0.93 0.94 0.79 0.72 0.71 0.66 0.64 0.64 0.72 0.77 0.71 0.66 0.56 0.47 0.43 0.40 0.42 0.46 0.46 0.43 0.43 0.41 0.41 0.41 0.37 0.35 0.37 0.40"}, "peaks_in_eV_(and_Mb)": {"r²SCAN, whole hole": "533.5 (0.90), 534.8 (0.96), 538.9 (0.77), 543.2 (0.46)", "r²SCAN, half a hole": "534.5 (0.96), 539.6 (0.91), 542.9 (0.59)", "LAK, whole hole": "534.6 (0.93), 538.8 (0.75), 543.1 (0.46)"}, "edge_eV": {"r²SCAN, whole hole": 532.15, "r²SCAN, half a hole": 532.21, "LAK, whole hole": 532.0}, "mean_energy_eV": {"r²SCAN, whole hole": 538.82, "r²SCAN, half a hole": 539.22, "LAK, whole hole": 538.76}}, {"O": "atom 142", "neighbours_(and_how_many_O_each_metal_has)": "Ga at 1.86 Å (4 O), Ga at 1.90 Å (4 O), Zn at 2.03 Å (4 O), Zn at 2.27 Å (4 O)", "initial-state_shift_in_r²SCAN_eV": 0.63, "cross-section_in_Mb_at_every_0.5_eV_from_528_eV": {"r²SCAN, whole hole": "0.00 0.00 0.00 0.00 0.00 0.00 0.00 0.01 0.05 0.13 0.24 0.40 0.61 0.92 1.29 1.46 1.31 1.18 1.04 0.95 0.99 0.98 0.80 0.62 0.53 0.47 0.41 0.41 0.40 0.36 0.29 0.25 0.24 0.26 0.31 0.33 0.35 0.36 0.34 0.31 0.29"}, "peaks_in_eV_(and_Mb)": {"r²SCAN, whole hole": "535.4 (1.46), 538.2 (1.00), 546.5 (0.36)", "r²SCAN, half a hole": "535.5 (1.22), 538.2 (1.48), 546.1 (0.42)", "LAK, whole hole": "535.4 (1.33), 538.0 (0.97), 546.3 (0.34)"}, "edge_eV": {"r²SCAN, whole hole": 533.02, "r²SCAN, half a hole": 533.19, "LAK, whole hole": 532.86}, "mean_energy_eV": {"r²SCAN, whole hole": 538.6, "r²SCAN, half a hole": 539.09, "LAK, whole hole": 538.55}}, {"O": "atom 157", "neighbours_(and_how_many_O_each_metal_has)": "Ga at 1.82 Å (4 O), Zn at 1.98 Å (5 O), In at 2.08 Å (5 O)", "initial-state_shift_in_r²SCAN_eV": -0.29, "cross-section_in_Mb_at_every_0.5_eV_from_528_eV": {"r²SCAN, whole hole": "0.00 0.00 0.00 0.00 0.00 0.02 0.09 0.24 0.42 0.49 0.59 0.73 0.78 0.81 0.84 0.77 0.67 0.68 0.80 0.86 0.80 0.74 0.68 0.61 0.54 0.50 0.47 0.48 0.50 0.51 0.51 0.50 0.47 0.43 0.40 0.38 0.36 0.33 0.30 0.30 0.32"}, "peaks_in_eV_(and_Mb)": {"r²SCAN, whole hole": "534.9 (0.84), 537.4 (0.86), 542.7 (0.52)", "r²SCAN, half a hole": "535.1 (0.90), 537.9 (0.98), 542.4 (0.66)", "LAK, whole hole": "534.9 (0.80), 537.3 (0.82), 542.9 (0.53)"}, "edge_eV": {"r²SCAN, whole hole": 531.53, "r²SCAN, half a hole": 531.43, "LAK, whole hole": 531.44}, "mean_energy_eV": {"r²SCAN, whole hole": 538.71, "r²SCAN, half a hole": 539.05, "LAK, whole hole": 538.7}}], "mean_spectrum_of_those_atoms": {"cross-section_in_Mb_at_every_0.5_eV_from_528_eV": {"r²SCAN, whole hole": "0.00 0.00 0.00 0.00 0.00 0.00 0.02 0.07 0.15 0.28 0.49 0.70 0.83 0.93 1.01 1.01 0.97 0.93 0.87 0.83 0.82 0.80 0.73 0.64 0.56 0.51 0.49 0.48 0.45 0.43 0.40 0.37 0.35 0.35 0.34 0.34 0.34 0.33 0.32 0.32 0.32", "r²SCAN, half a hole": "0.00 0.00 0.00 0.00 0.00 0.01 0.04 0.09 0.16 0.26 0.40 0.57 0.70 0.81 0.89 0.94 1.01 1.05 1.03 1.02 1.06 1.06 0.97 0.86 0.77 0.71 0.67 0.64 0.60 0.57 0.51 0.46 0.45 0.44 0.42 0.41 0.40 0.38 0.37 0.36 0.37", "LAK, whole hole": "0.00 0.00 0.00 0.00 0.00 0.01 0.03 0.08 0.17 0.32 0.53 0.72 0.83 0.90 0.96 0.97 0.94 0.89 0.83 0.80 0.79 0.76 0.67 0.59 0.53 0.49 0.48 0.46 0.44 0.43 0.40 0.37 0.35 0.35 0.34 0.34 0.34 0.33 0.31 0.31 0.32"}, "peaks_in_eV_(and_Mb)": {"r²SCAN, whole hole": "535.3 (1.02)", "r²SCAN, half a hole": "538.2 (1.07)", "LAK, whole hole": "535.3 (0.97)"}, "edge_eV": {"r²SCAN, whole hole": 532.4, "r²SCAN, half a hole": 532.44, "LAK, whole hole": 532.29}, "mean_energy_eV": {"r²SCAN, whole hole": 538.67, "r²SCAN, half a hole": 539.1, "LAK, whole hole": 538.63}}, "run_times": ["r²SCAN ground state, with core levels and field gradients, in VASP (168 atoms): 525 s on 16 vCPUs (AMD EPYC).", "r²SCAN single point with a core hole, and its absorption at that density, in VASP, 8 runs (168 atoms): 1,893 to 3,635 s each on 16 vCPUs (AMD EPYC, Intel Xeon).", "r²SCAN single point with half a core hole, and its absorption at that density, in VASP, 8 runs (168 atoms): 1,550 to 3,014 s each on 16 vCPUs (AMD EPYC, Intel Xeon).", "LAK single point with a core hole, and its absorption at that density, in VASP, 8 runs (168 atoms): 1,668 to 2,997 s each on 16 vCPUs (AMD EPYC, Intel Xeon).", "LAK ground state, with core levels and field gradients, in VASP (168 atoms): 810 s on 16 vCPUs (AMD EPYC)."]}